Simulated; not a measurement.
{"material": "amorphous Al₇₀Hf₁₈Si₁₂ oxynitride with 50% N", "nominal_atomic_percent": {"Al": 30.17, "Hf": 7.76, "N": 28.45, "O": 28.45, "Si": 5.17}, "how_its_cells_were_made": "The learned potential PET-MAD-S 1.6 cooled 6 melts of about 101 atoms (starting temperature 3700 to 4300 K) at 80 to 95 K/ps, with its pressure corrected to DFT's, to 45% of their starting temperature, and then to 300 K in a few ps. VASP, in r²SCAN+rVV10 without spin, then relaxed each glass's atoms and volume at 0 K. Springs kept the hot anions from pairing. So fast a quench leaves more disorder than a real glass has, and the composition may really crystallise or unmix.", "cell": "Number 6 of 6. One cell's values scatter about the glass's.", "atoms_in_the_cell": {"Al": 29, "Hf": 8, "N": 29, "O": 28, "Si": 6}, "structure": {"method": "A learned potential's quench, last relaxed in r²SCAN+rVV10 by our DFT code.", "cubic_cell_side_angstrom": 10.282, "positions_angstrom": {"Al": [[6.33, 2.92, 0.03], [4.52, 0.42, 0.07], [1.84, 2.77, 10.12], [4.37, 5.74, 6.27], [7.28, 0.14, 8.95], [6.34, 6.77, 3.71], [1.38, 8.35, 2.98], [1.52, 1.94, 5.72], [1.11, 9.36, 5.39], [4.97, 8.04, 8.69], [7.2, 5.93, 7.84], [3.81, 2.52, 1.7], [5.82, 4.05, 2.73], [5.94, 8.62, 0.99], [7.83, 3.89, 4.58], [9.21, 6.95, 5.12], [9.36, 4.06, 6.92], [0.35, 6.05, 2.42], [6.23, 7.66, 6.26], [9.51, 0.89, 4.33], [9.05, 8.52, 7.33], [0.26, 3.91, 4.44], [8.91, 2.05, 9.75], [2.97, 10.2, 7.75], [6.72, 0.19, 5.99], [9.46, 3.34, 1.66], [3.72, 2.43, 7.8], [2.78, 4.89, 2.51], [4.01, 8.61, 5.35]], "Hf": [[0.38, 9.77, 9.81], [9.69, 6.19, 9.76], [1.09, 0.98, 2.16], [7.05, 1.02, 2.71], [3.61, 5.07, 9.64], [1.72, 7.37, 7.88], [2.95, 7.88, 0.51], [4.6, 2.29, 4.68]], "N": [[0.9, 3.59, 6.15], [8.16, 10.25, 7.27], [6.55, 2.67, 3.79], [4.32, 9.38, 1.5], [2.86, 3.98, 0.9], [2.66, 5.77, 6.94], [0.25, 0.61, 6.01], [6.63, 7.06, 1.82], [1.37, 9.32, 1.31], [7.95, 7.65, 3.99], [4.8, 6.88, 0.01], [2.01, 6.36, 9.71], [7.96, 7.21, 6.71], [3.22, 1.53, 6.23], [0.27, 2.18, 0.58], [4.96, 6.98, 4.94], [5.96, 9.37, 9.59], [7.47, 4.27, 7.0], [5.45, 1.7, 1.14], [4.06, 3.76, 3.26], [5.4, 9.28, 6.41], [0.07, 5.21, 8.08], [3.17, 8.66, 8.85], [5.43, 6.55, 7.61], [5.75, 4.48, 0.89], [10.11, 8.1, 8.83], [2.87, 9.04, 3.95], [2.42, 3.51, 8.52], [7.63, 6.03, 9.64]], "O": [[1.4, 0.43, 8.49], [2.78, 1.41, 0.6], [9.13, 1.29, 2.59], [2.52, 8.92, 6.46], [7.11, 1.9, 9.05], [1.26, 4.74, 3.31], [5.22, 0.31, 3.83], [8.79, 2.4, 5.63], [8.03, 3.01, 0.71], [7.78, 0.27, 4.54], [5.17, 3.44, 8.51], [0.08, 8.08, 6.14], [4.09, 0.97, 8.69], [0.33, 7.13, 3.83], [9.44, 7.36, 1.53], [0.83, 2.12, 3.99], [0.39, 9.79, 3.73], [8.82, 0.26, 9.91], [2.19, 6.71, 2.16], [9.13, 3.8, 3.3], [6.05, 1.85, 6.39], [7.44, 9.38, 1.84], [9.48, 2.4, 8.06], [6.75, 5.11, 3.8], [10.09, 4.96, 1.09], [9.27, 5.09, 5.29], [3.12, 1.26, 2.99], [4.88, 3.98, 6.09]], "Si": [[6.12, 3.34, 7.11], [3.88, 10.03, 3.0], [6.3, 6.03, 0.47], [9.25, 1.29, 6.86], [8.1, 7.9, 2.34], [1.55, 4.53, 7.41]]}}, "density": {"method": "The volume that VASP's r²SCAN+rVV10 gave after the learned potential's quench.", "known_error": "It was 4% from the measured density (root mean square) in 45 oxide glasses and dense films.", "g_per_cm3": 4.94}, "thermal_conductivity": {"method": "Calculated by the harmonic theory of Allen and Feldman, in r²SCAN+rVV10 without spin, by our plane-wave PAW DFT code. That relaxed the cell's atoms again at its volume, to 0.003 eV/Å, and found its force constants by perturbation theory, at 500 eV and Γ. They were interpolated to 4×4×4 wavevectors, with the long-ranged forces of the Born charges. A mode's diffusivity sums its couplings to the others by the heat flux, and we gave that sum's delta function a Gaussian's standard deviation of 1.6 meV, which is four spacings of the lower half of the modes. The modes have Bose–Einstein statistics, and the structure is frozen at every temperature. Anharmonicity, the long free paths of sound waves, any electrons' heat and a film's interfaces are left out.", "known_error": "It usually reads low, and it failed its check on films. For about 55 bulk oxide glasses at room temperature, it gave a median 0.8 of the measured value, and 0.65 to 1.1 for eight in ten. About a quarter of those were measured as diffusivities, which we multiplied by our own heat capacities. For 19 oxide and nitride films the median was 0.8 too, but that range was 0.5 to 1.6, and it predicted the changes between one laboratory's films no better than assuming none. In–Zn and In–Ga–Zn oxides read 0.45 to 0.75, and no oxide of Hf or Zr could be checked. Other temperatures are nearly unchecked, and the cold values can be much lower still, as Si₃N₄'s was at 100 K.", "at_300_k_w_per_m_k": 1.12, "along_x_y_and_z_at_300_k_w_per_m_k": [1.14, 1.12, 1.11], "by_temperature_w_per_m_k": {"100 K": 0.392, "150 K": 0.64, "200 K": 0.846, "250 K": 1.0, "300 K": 1.12, "400 K": 1.28, "500 K": 1.37, "600 K": 1.42}}, "dielectric_response": {"method": "Perturbation theory in r²SCAN+rVV10 by our DFT code, on a shifted 2×2×2 mesh, with the ions' part from the harmonic modes at Γ. One soft mode can dominate that part in a cell.", "known_error": "These weren't themselves checked against measurements. In 356 oxide cells both constants were a median 2% above those of a method in VASP, whose static constant erred by about 25% against measured oxides. That one was 1.6 to 1.8 times too high for five of nine films with much La or Zr, and only 0.4 to 0.6 of the four highest measured constants, those of Nb₂O₅, SrTa₂O₆, LaLuO₃ and a bismuth borate.", "electronic_dielectric_constant": 4.21, "static_dielectric_constant": 14.4, "mean_born_charges_e": {"Al": 2.82, "Hf": 4.48, "N": -2.61, "O": -2.2, "Si": 3.28}}, "run_times": ["r²SCAN+rVV10 relaxation, perturbation theory with a field and Allen–Feldman sums in our DFT code (100 atoms): 414 s on 16 vCPUs (AMD EPYC)."]}